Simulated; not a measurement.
{"formula": "TbAl2Si2", "space_group": "P-3m1", "property": "orbital make-up of the electronic states", "method": {"name": "r²SCAN, with Löwdin's projections of the states", "program": "our DFT code", "known_error": "In our tests on 61 crystals, our DFT code and VASP agreed within 0.05 eV on a centre and 1 point on a share nine times in ten, but another choice of orbitals often changes a share by 10 to 60% of itself, and typically moves a centre by 0.1 eV, or by 0.3 for an early metal's d and 0.7 for a metal's p."}, "notes": ["Our DFT code projects the states on free atoms' orbitals, made orthogonal by Löwdin's method, and our own script averages over energy, so counts and shares are approximate.", "A shell's centre is the mean energy of the middle 80% of its filled states, over all its element's atoms, and its marks are the means around their 10% and 90% points. Its count includes its share of the bonds, so a formally empty shell has one too.", "Energies are from the Fermi level, and states are counted down to −17 eV. A shell may have gaps between its marks, so its centre is a mean and needn't be a level. Weight in a distant band can pull a mark far out, and the centre too.", "Densities of states are of both spins, and are converged to about 5%, except beside narrow peaks and in dips. Those at the Fermi level are averaged over about 0.1 eV, so beside a steep edge they take in its tail.", "The rest of the states lies in shells that aren't named, such as most elements' outer s, or in no orbital, as between the atoms. Most metals' empty p shells aren't projected on, so their neighbours' counts and shares take in part of that weight.", "The d shell of Tb is wide enough to take in part of the neighbours' states, so its weight in the filled states and at the Fermi level can be too high.", "The remaining notes are on the crystal's structure and ground state.", "Tb is calculated as trivalent, with its 4f electrons held in the core, so their moment and levels are left out. Its PAW file is pslibrary's, regenerated with an added f projector that was set by agreement with VASP."], "structure": {"cell": {"a": 4.178, "c": 6.629}, "sites": [["Tb", "1a", 0, 0, 0], ["Al", "2d", "1/3", "2/3", 0.3578], ["Si", "2d", "1/3", "2/3", 0.7382]], "relaxed_in": "r²SCAN", "starting_structure": "a measured one from the Crystallography Open Database"}, "values": {"filled_shells": {"Tb 5d": {"electrons_per_atom": 2.3, "centre_eV": -3.06, "lower_mark_eV": -7.6, "upper_mark_eV": -0.5}, "Al 3p": {"electrons_per_atom": 1.9, "centre_eV": -5.04, "lower_mark_eV": -9.7, "upper_mark_eV": -1.9}, "Si 3p": {"electrons_per_atom": 3.2, "centre_eV": -3.57, "lower_mark_eV": -6.4, "upper_mark_eV": -1.6}}, "states_at_the_fermi_level_per_eV_per_atom": 0.31, "mean_states_per_eV_per_atom_in_ranges_from_the_fermi_level": {"−1.5 to 0 eV": 0.19, "−0.3 to 0 eV": 0.25, "0 to 0.3 eV": 0.39, "0 to 1.5 eV": 0.45}, "shares_at_the_fermi_level_percent": {"Tb 5d": 45, "Al 3p": 17, "Si 3p": 14, "the rest": 24}, "states_at_the_fermi_level_per_eV_per_atom_of_its_element": {"Tb 5d": 0.7, "Al 3p": 0.13, "Si 3p": 0.11}}, "ground_state": {"method": "r²SCAN", "program": "our DFT code", "energy_above_hull_meV_per_atom": 0, "magnetic_order_without_4f_moments": "none"}, "notes_on_the_results": {"notes": ["Within 1.5 eV of the Fermi level the density of states, per eV and atom and averaged over about 0.1 eV, is highest (0.69) at the upper end of that range. Within 1.5 eV of the Fermi level it is lowest (0.14) at −1.25 eV."]}, "run_times": {"this_property": ["Our DFT code, r²SCAN single point with density of states (5 atoms, 600 k-points, 3,240-point k-mesh for the density of states): 24 s on 4 vCPUs (AMD EPYC)."]}}